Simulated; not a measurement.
{"material": "amorphous SiO₂/largely crystalline HfO₂ with an oxide layer of 75% Zr and 25% Ca", "family": "dipole layers between amorphous silica and largely crystalline hafnia", "design": {"dopant": "Zr", "codopant": "Ca", "share": 25}, "added_cations_1e14_per_cm2": {"Ca": 1.81, "Zr": 5.44}, "method": "Learned potentials made this structure. NEP89 quenched the two films, and PET-MAD relaxed them, and then, with every mass set to 25 u, melted the middle of the stack at 5000 K, held it at 3200 K for 4.5 ps, cooled it to 1400 K in 9 ps and then to 100 K, and relaxed it. r²SCAN at 500 eV (PAW, Γ point, dipole correction) then relaxed it for up to 12 steps, towards 0.12 eV/Å. Atoms tagged 0 stayed where the potentials put them, and those tagged 2 moved as one body. The undoped stacks' and crystalline oxides' values were calculated beforehand in the DFT code, with the same PAW files. A threshold shift is the vacuum step of a blank, which is the same stack with a layer of HfO₂, less this stack's.", "check_against_measurements": "This method missed its check: for six elements, differences between mean shifts were 0.32 V off, where 0.25 was allowed and predicting no change gives 0.44. That supports a large change's direction, and not its size. The other quantities are unchecked. No measured shift was compared for Ca. No measured shift was compared for Zr.", "limits": "There is no silicon channel, gate metal or fixed charge, and the layer was put at the interface by hand. The potentials have no explicit long-range electrostatics. PET-MAD's energies favour large dipoles more than r²SCAN's do, so it probably exaggerates differences between layers. The slab's free faces can set its gap. The melt's height is fixed by an assumed volume for each oxide, which the added thickness mostly repeats.", "note": "This is one small glass. Its step scatters from glass to glass by 0.6 to 1.2 V, depending on the layer, so only the mean of many is a prediction. A state's shares are as the DFT code divides it among the atoms, and another division would give other shares.", "zero_of_the_shifts": "The blank only adds HfO₂ to HfO₂, which should shift nothing, yet its vacuum step lies 0.26 ± 0.05 V from that of the stack with no layer, for an unknown cause. So the zero of these shifts is unsure by about that much, and those from the blank were mostly more negative than the measured ones.", "threshold_shift_of_all_cells_V": {"mean": -0.308, "standard_error": 0.065, "cells": 126, "mean_from_the_stack_with_no_layer": -0.053}, "r2SCAN": {"vacuum_step_hafnia_less_silica_eV": -1.333, "slab_gap_eV": 4.45, "highest_filled_state_shares": {"O": 0.95, "Si": 0.0, "Hf": 0.05, "Zr": 0.0, "Ca": 0.0}, "lowest_empty_state_shares": {"O": 0.37, "Si": 0.01, "Hf": 0.08, "Zr": 0.52, "Ca": 0.01}, "threshold_shift_V": 0.043, "largest_force_left_eV_per_angstrom": 0.089, "dopants": {"Ca": {"effective_coordination_number": 4.94, "oxygen_bond_angstrom": 2.368, "share_of_its_oxygens_on_Si": 0.25, "share_of_its_oxygens_on_Hf": 0.38}, "Zr": {"effective_coordination_number": 4.68, "oxygen_bond_angstrom": 2.042, "share_of_its_oxygens_on_Si": 0.22, "share_of_its_oxygens_on_Hf": 0.61}}, "Si_O_Si_bridges": 45, "oxygens_on_one_Si": 6, "O_O_bonds": 0}, "structure_from_the_learned_potentials": {"cell_angstrom": [10.5, 10.5, 29.0], "elements": "O Si O Si O O O Si Si Si Si O O O O O O O Si O O O O O O O O Si Si O O O Si Si Si Si O O O O O Si O Si Si O O Si O O O Si Si Si O O Si O O O O O O O O O O Si Si O O Si O O O Hf Hf O O O O Hf Hf O O Hf O O O Hf Hf O Hf O O O O O O Hf Hf Hf O Hf Hf O O O O O O O O O Hf Hf Hf O O O O Hf Hf O O O Hf O O Hf O Hf Hf O Hf O O O O Hf O O O O O O Zr Zr Ca O Zr O O O Zr O Zr O Zr O O O O O O Ca", "tags": "0001110010001000011100110010001011000011000011100001111111001111101111101221112211222212211111211122221112111111111222212222221111212121221222221111111111111111111111", "positions_angstrom": [[5.39, 8.342, 5.806], [2.246, 3.444, 5.89], [2.34, 6.485, 7.874], [3.595, 8.855, 10.94], [9.115, 5.202, 10.689], [6.933, 1.103, 12.168], [1.194, 2.421, 5.173], [0.856, 8.887, 6.389], [7.775, 4.511, 10.074], [4.861, 2.137, 6.505], [2.404, 6.354, 6.245], [0.125, 1.775, 7.498], [8.804, 10.11, 10.89], [1.341, 10.381, 5.951], [5.27, 7.155, 8.122], [6.27, 3.005, 6.517], [5.158, 4.375, 8.365], [3.169, 3.892, 9.751], [2.19, 1.18, 10.997], [3.591, 8.23, 12.445], [3.773, 2.955, 5.598], [7.704, 4.504, 8.401], [7.704, 9.308, 13.272], [4.022, 4.874, 12.002], [3.962, 6.274, 5.877], [1.108, 8.76, 7.986], [2.494, 8.063, 10.065], [6.443, 4.4, 7.37], [5.823, 9.786, 6.42], [7.312, 9.922, 5.831], [6.923, 0.68, 9.605], [1.628, 7.661, 5.65], [5.638, 5.145, 12.232], [6.717, 1.824, 10.706], [0.986, 2.712, 8.478], [5.941, 8.342, 8.978], [6.418, 5.698, 6.378], [5.719, 9.681, 8.049], [5.095, 8.786, 14.526], [3.285, 10.466, 10.909], [4.353, 1.982, 8.056], [0.433, 1.247, 5.994], [5.031, 0.62, 5.947], [8.786, 10.09, 6.384], [0.458, 0.638, 13.326], [5.067, 8.554, 10.328], [9.407, 9.901, 15.9], [1.553, 7.498, 8.888], [9.752, 8.802, 6.121], [9.444, 0.815, 5.532], [1.853, 4.984, 5.555], [2.806, 4.04, 11.321], [0.166, 5.122, 10.206], [4.51, 7.58, 13.613], [0.926, 0.619, 11.784], [2.746, 2.488, 11.829], [8.209, 0.035, 12.372], [5.283, 2.538, 10.438], [0.121, 3.906, 9.125], [8.699, 10.322, 7.999], [7.501, 8.45, 9.37], [6.483, 5.21, 10.815], [6.316, 4.176, 13.312], [0.408, 6.595, 9.573], [1.664, 1.691, 9.553], [2.088, 3.343, 7.489], [1.336, 4.783, 11.323], [8.046, 10.014, 9.445], [4.47, 3.164, 9.155], [7.846, 2.96, 10.535], [9.34, 0.825, 13.223], [5.295, 6.881, 6.52], [3.435, 4.049, 19.878], [7.669, 0.548, 23.823], [7.34, 9.298, 22.01], [4.73, 5.72, 19.675], [7.235, 0.588, 18.446], [5.73, 4.37, 16.247], [10.109, 0.553, 23.772], [4.812, 9.304, 21.814], [3.75, 3.408, 14.717], [1.939, 3.963, 18.526], [0.978, 4.048, 22.299], [2.418, 4.047, 23.825], [4.859, 7.552, 23.772], [8.814, 5.798, 23.399], [8.396, 2.202, 18.023], [7.668, 4.048, 23.827], [2.091, 2.298, 22.011], [9.689, 2.407, 19.662], [7.199, 7.664, 18.454], [3.152, 2.269, 18.002], [7.179, 3.926, 17.885], [5.975, 0.602, 20.128], [2.418, 0.547, 23.825], [1.651, 0.454, 16.49], [8.349, 9.362, 18.231], [0.684, 0.492, 20.166], [7.341, 2.299, 22.012], [3.563, 5.797, 23.4], [3.564, 9.296, 23.398], [6.228, 4.049, 22.3], [8.673, 0.615, 19.961], [9.789, 5.912, 19.75], [9.756, 9.324, 19.735], [2.09, 9.298, 22.01], [3.43, 7.473, 19.806], [0.734, 7.541, 20.099], [8.649, 4.256, 19.424], [0.632, 4.066, 20.192], [5.796, 9.386, 18.223], [5.93, 3.959, 20.114], [6.718, 7.718, 16.389], [0.749, 5.693, 18.255], [4.625, 2.305, 19.648], [0.977, 0.548, 22.299], [8.814, 2.298, 23.4], [10.109, 4.053, 23.769], [10.063, 2.305, 21.815], [0.713, 9.257, 18.228], [7.669, 7.548, 23.824], [0.978, 7.548, 22.297], [8.814, 9.298, 23.399], [2.418, 7.546, 23.823], [10.062, 9.307, 21.813], [10.062, 5.807, 21.813], [4.488, 9.239, 19.735], [8.507, 4.539, 16.36], [6.32, 5.784, 18.394], [1.958, 7.496, 18.389], [2.091, 5.796, 22.01], [1.898, 0.572, 18.524], [6.228, 7.548, 22.299], [3.282, 9.193, 17.822], [6.227, 0.547, 22.298], [8.975, 6.669, 17.9], [7.341, 5.797, 22.013], [10.109, 7.553, 23.77], [3.407, 5.732, 17.904], [3.563, 2.297, 23.401], [4.813, 2.304, 21.816], [4.858, 4.052, 23.772], [4.859, 0.55, 23.771], [4.812, 5.807, 21.815], [4.126, 0.897, 15.557], [1.211, 7.361, 16.377], [3.825, 5.016, 15.917], [2.428, 2.168, 15.604], [7.103, 5.703, 14.918], [5.913, 7.605, 20.14], [0.707, 9.29, 15.886], [1.92, 4.083, 16.396], [0.929, 9.727, 13.972], [6.72, 0.097, 16.154], [4.888, 9.737, 16.276], [5.898, 2.255, 18.065], [9.99, 5.949, 16.413], [3.793, 6.559, 14.674], [7.839, 8.975, 15.249], [8.619, 7.587, 20.108], [3.438, 0.499, 19.85], [9.067, 7.133, 15.137], [5.716, 6.659, 12.95], [1.112, 1.857, 14.165], [0.676, 2.306, 18.324], [5.743, 2.405, 14.678]]}, "structure_after_r2SCAN": {"cell_angstrom": [10.5, 10.5, 29.0], "elements": "O Si O Si O O O Si Si Si Si O O O O O O O Si O O O O O O O O Si Si O O O Si Si Si Si O O O O O Si O Si Si O O Si O O O Si Si Si O O Si O O O O O O O O O O Si Si O O Si O O O Hf Hf O O O O Hf Hf O O Hf O O O Hf Hf O Hf O O O O O O Hf Hf Hf O Hf Hf O O O O O O O O O Hf Hf Hf O O O O Hf Hf O O O Hf O O Hf O Hf Hf O Hf O O O O Hf O O O O O O Zr Zr Ca O Zr O O O Zr O Zr O Zr O O O O O O Ca", "tags": "0001110010001000011100110010001011000011000011100001111111001111101111101221112211222212211111211122221112111111111222212222221111212121221222221111111111111111111111", "positions_angstrom": [[5.39, 8.342, 5.806], [2.246, 3.444, 5.89], [2.34, 6.485, 7.874], [3.582, 8.881, 10.906], [9.093, 5.21, 10.672], [6.84, 1.096, 12.119], [1.194, 2.421, 5.173], [0.856, 8.887, 6.389], [7.747, 4.522, 10.076], [4.861, 2.137, 6.505], [2.404, 6.354, 6.245], [0.125, 1.775, 7.498], [8.75, 10.123, 10.871], [1.341, 10.381, 5.951], [5.27, 7.155, 8.122], [6.27, 3.005, 6.517], [5.158, 4.375, 8.365], [3.135, 3.898, 9.732], [2.166, 1.178, 10.983], [3.499, 8.232, 12.389], [3.773, 2.955, 5.598], [7.704, 4.504, 8.401], [7.562, 9.307, 13.194], [3.957, 4.905, 11.962], [3.962, 6.274, 5.877], [1.108, 8.76, 7.986], [2.499, 8.085, 10.03], [6.443, 4.4, 7.37], [5.823, 9.786, 6.42], [7.312, 9.922, 5.831], [6.908, 0.721, 9.554], [1.628, 7.661, 5.65], [5.566, 5.152, 12.21], [6.675, 1.841, 10.677], [0.986, 2.712, 8.478], [5.941, 8.342, 8.978], [6.418, 5.698, 6.378], [5.719, 9.681, 8.049], [4.99, 8.833, 14.428], [3.281, 10.487, 10.9], [4.353, 1.982, 8.056], [0.433, 1.247, 5.994], [5.031, 0.62, 5.947], [8.786, 10.09, 6.384], [0.345, 0.643, 13.246], [5.064, 8.574, 10.323], [9.098, 9.93, 15.763], [1.553, 7.498, 8.888], [9.752, 8.802, 6.121], [9.444, 0.815, 5.532], [1.853, 4.984, 5.555], [2.76, 4.038, 11.3], [0.142, 5.127, 10.196], [4.405, 7.596, 13.559], [0.882, 0.604, 11.727], [2.712, 2.489, 11.813], [8.107, 0.034, 12.329], [5.244, 2.558, 10.431], [0.121, 3.906, 9.125], [8.699, 10.322, 7.999], [7.495, 8.458, 9.36], [6.454, 5.223, 10.819], [6.173, 4.17, 13.313], [0.406, 6.596, 9.568], [1.672, 1.688, 9.532], [2.088, 3.343, 7.489], [1.292, 4.778, 11.325], [8.014, 10.033, 9.424], [4.442, 3.173, 9.143], [7.812, 2.975, 10.546], [9.237, 0.842, 13.145], [5.295, 6.881, 6.52], [3.082, 4.059, 19.774], [7.277, 0.555, 23.725], [6.949, 9.305, 21.911], [4.374, 5.743, 19.577], [6.898, 0.588, 18.353], [5.409, 4.375, 16.231], [9.718, 0.56, 23.674], [4.42, 9.312, 21.715], [3.502, 3.434, 14.67], [1.586, 3.967, 18.439], [0.586, 4.055, 22.2], [2.026, 4.054, 23.727], [4.467, 7.56, 23.673], [8.422, 5.805, 23.3], [8.051, 2.212, 17.945], [7.277, 4.055, 23.729], [1.699, 2.305, 21.912], [9.341, 2.403, 19.573], [6.865, 7.674, 18.378], [2.808, 2.274, 17.903], [6.823, 3.922, 17.86], [5.605, 0.604, 20.035], [2.027, 0.554, 23.726], [1.318, 0.477, 16.401], [8.025, 9.366, 18.12], [0.31, 0.508, 20.064], [6.949, 2.307, 21.913], [3.171, 5.805, 23.301], [3.172, 9.304, 23.3], [5.836, 4.057, 22.201], [8.312, 0.611, 19.868], [9.431, 5.921, 19.651], [9.405, 9.322, 19.633], [1.699, 9.305, 21.912], [3.06, 7.486, 19.734], [0.361, 7.551, 19.996], [8.296, 4.255, 19.374], [0.274, 4.069, 20.094], [5.466, 9.398, 18.143], [5.572, 3.952, 19.995], [6.388, 7.729, 16.335], [0.419, 5.692, 18.167], [4.266, 2.297, 19.549], [0.586, 0.555, 22.201], [8.423, 2.306, 23.302], [9.718, 4.061, 23.67], [9.672, 2.312, 21.716], [0.383, 9.266, 18.127], [7.277, 7.555, 23.726], [0.587, 7.556, 22.198], [8.422, 9.305, 23.301], [2.026, 7.554, 23.724], [9.671, 9.314, 21.714], [9.67, 5.814, 21.715], [4.133, 9.244, 19.639], [8.188, 4.555, 16.358], [5.997, 5.804, 18.341], [1.617, 7.496, 18.3], [1.699, 5.804, 21.912], [1.536, 0.585, 18.431], [5.836, 7.555, 22.2], [2.962, 9.174, 17.704], [5.836, 0.555, 22.2], [8.667, 6.699, 17.819], [6.949, 5.804, 21.914], [9.718, 7.56, 23.671], [3.091, 5.771, 17.821], [3.172, 2.304, 23.302], [4.421, 2.311, 21.718], [4.467, 4.059, 23.673], [4.468, 0.557, 23.672], [4.42, 5.814, 21.716], [3.835, 0.883, 15.499], [0.904, 7.361, 16.288], [3.529, 5.045, 15.846], [2.177, 2.177, 15.567], [6.801, 5.72, 14.951], [5.541, 7.626, 20.046], [0.39, 9.294, 15.812], [1.628, 4.103, 16.31], [0.771, 9.736, 13.926], [6.414, 0.11, 16.096], [4.588, 9.719, 16.205], [5.546, 2.236, 17.971], [9.682, 5.946, 16.323], [3.647, 6.61, 14.616], [7.529, 8.98, 15.171], [8.249, 7.594, 20.026], [3.07, 0.496, 19.747], [8.739, 7.135, 15.076], [5.622, 6.67, 12.928], [0.953, 1.896, 14.058], [0.328, 2.315, 18.227], [5.491, 2.411, 14.695]]}, "run_times": ["melt and quench of 2 cells with the learned potential PET-MAD, 64 runs (166 atoms): 1,982 to 6,646 s each on 4 vCPUs (AMD EPYC, Intel Xeon).", "r²SCAN relaxation, 126 runs (166 atoms): 110 to 870 s each on 16 vCPUs (AMD EPYC, Intel Xeon).", "HSE06 single point, 4 runs (166 atoms): 451 to 991 s each on 16 vCPUs (AMD EPYC, Intel Xeon)."]}